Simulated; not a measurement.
{"formula": "CuRhSnSe4", "space_group": "Imma", "property": "lattice thermal conductivity", "of": {"temperature_K": 600}, "method": {"name": "the phonons' Boltzmann equation with three-phonon, four-phonon and isotope scattering, and wave-like tunnelling between branches, on forces from r²SCAN", "program": "The DFT code, phono3py 4.13 and FourPhonon 1.3, with our own scripts for the force constants", "known_error": "In our test of r²SCAN near 300 K on 7 crystals with such strongly damped phonons, it was typically a factor of 1.4 from the measured value, and mostly too low."}, "notes": ["The crystal is taken as perfectly ordered, and any mixing of its elements on one kind of site, as in a solid solution, would usually lower the conductivity, and greatly if their masses differ widely.", "The conductivity is a mean over directions, for the perfect lattice as it is at 0 K, whether or not that survives to this temperature.", "The force constants were fitted to the forces in 100 randomly displaced supercells, with Born charges found by perturbation theory with r²SCAN.", "The strongest bonds set the cubic forces' share, which says little of a loosely held atom.", "The carriers' medians are weighted by the heat that each mode carries, and that of the free path needn't be the product of the other two. These medians follow whichever modes still carry the heat, so more scattering can raise them.", "Branches are counted from the lowest at each wavevector.", "The phonons' mesh has 490 wavevectors, and a listed mode's share of the heat is that of all its equivalent wavevectors together. The modes nearest Γ also stand for the longer waves that the mesh misses, so their shares, and those of the lowest frequencies, depend on the mesh.", "Tunnelling between branches is in the conductivity, and is left out of the shares of the heat and of the medians.", "An element's sites are numbered in the order in which the structure lists them.", "Wavevectors q are in the reciprocal axes of the conventional cell.", "The values leave out spin–orbit coupling.", "The remaining notes are on the crystal's structure and ground state.", "r²SCAN puts Cu's and Ag's filled d levels too high, so such a compound's gap is typically 0.6 to 1.1 eV too narrow, and can close."], "caution": "Some of these results are doubtful; see the notes after them.", "values": {"conductivity_W_per_m_K": 2.3, "conductivity_by_axis_W_per_m_K": {"a": 2.2, "b": 2.5, "c": 2.3}, "isotopically_pure_conductivity_W_per_m_K": 2.3, "conductivity_in_100_nm_grains_W_per_m_K": 1.5, "conductivity_by_axis_within_one_100_nm_grain_W_per_m_K": {"a": 1.5, "b": 1.7, "c": 1.4}, "frequency_below_which_heat_is_carried_in_100_nm_grains_cm-1": {"50%": 43, "90%": 108}, "percent_of_heat_by_the_lowest_three_branches_in_100_nm_grains": 80, "lattice_thermal_diffusivity_mm2_per_s": 1.2, "isochoric_heat_capacity_MJ_per_m3_K": 1.88, "heat_carriers": {"median_free_path_nm": 43, "median_speed_km_per_s": 2.2, "median_lifetime_ps": 17, "percent_of_heat_capacity_that_carries_half_the_heat": 0.47}, "frequency_below_which_heat_is_carried_cm-1": {"50%": 33, "90%": 76}, "percent_of_heat_by_frequency_cm-1": {"0 to 20": 18, "20 to 40": 44, "40 to 60": 23, "60 to 80": 5, "80 to 100": 2, "100 to 120": 2, "120 to 140": 2, "over 140": 4}, "percent_of_heat_by_branch": {"1": 34, "2": 38, "3": 15, "4": 2, "5": 2, "6": 0, "7 to 42": 8}, "modes_that_carry_the_most_heat": [{"branch": 2, "at": "q = (1/7, 0, 0)", "equivalent_wavevectors": 2, "frequency_cm-1": 16, "speed_km_per_s": 2.5, "lifetime_ps": 110, "percent_of_heat": 3.4}, {"branch": 1, "at": "q = (0, 0, 1/5)", "equivalent_wavevectors": 2, "frequency_cm-1": 16, "speed_km_per_s": 2.4, "lifetime_ps": 120, "percent_of_heat": 3.3}, {"branch": 2, "at": "q = (1/7, 1/7, 1/5)", "equivalent_wavevectors": 8, "frequency_cm-1": 28, "speed_km_per_s": 2.5, "lifetime_ps": 32, "percent_of_heat": 2.9}, {"branch": 3, "at": "q = (0, 1/7, 0)", "equivalent_wavevectors": 2, "frequency_cm-1": 29, "speed_km_per_s": 4.4, "lifetime_ps": 28, "percent_of_heat": 2.7}, {"branch": 2, "at": "q = (0, 1/7, 0)", "equivalent_wavevectors": 2, "frequency_cm-1": 17, "speed_km_per_s": 2.6, "lifetime_ps": 80, "percent_of_heat": 2.6}, {"branch": 1, "at": "q = (1/7, 1/7, 0)", "equivalent_wavevectors": 4, "frequency_cm-1": 23, "speed_km_per_s": 2.4, "lifetime_ps": 53, "percent_of_heat": 2.6}, {"branch": 2, "at": "q = (1/7, 1/7, 0)", "equivalent_wavevectors": 4, "frequency_cm-1": 23, "speed_km_per_s": 2.5, "lifetime_ps": 50, "percent_of_heat": 2.5}, {"branch": 2, "at": "q = (0, 0, 1/5)", "equivalent_wavevectors": 2, "frequency_cm-1": 16, "speed_km_per_s": 2.5, "lifetime_ps": 79, "percent_of_heat": 2.5}], "heat_capacity_weighted_anharmonic_linewidth_percent_of_frequency": 4.7, "cubic_forces_at_classical_thermal_displacements_percent_of_harmonic": 24, "four_phonon_percent_of_heat_carrying_phonons_scattering": 12, "tunnelling_percent_of_conductivity": 10}, "structure": {"cell": {"a": 7.577, "b": 7.557, "c": 10.631}, "sites": [["Cu", "4e", 0, 0.25, 0.6197], ["Rh", "4a", 0, 0, 0], ["Sn", "4c", 0.25, 0.25, 0.25], ["Se", "8h", 0, 0.0025, 0.7641], ["Se", "8i", 0.2228, 0.25, 0.9994]], "relaxed_in": "r²SCAN", "starting_structure": "a guess, made by putting other elements into another crystal's structure, and relaxing or resizing it with learned potentials"}, "ground_state": {"method": "r²SCAN", "program": "dft", "energy_above_hull_meV_per_atom": 0, "magnetic_order": "none"}, "notes_on_the_results": {"notes": ["The conductivity would be 12% higher without four-phonon scattering, and unchanged in the relaxation-time approximation.", "Our own correction for the longest sound waves, which phono3py's mesh samples poorly, gives 16% of the conductivity.", "The grains' walls are taken to scatter every phonon. The conductivity in grains includes 0.23 W/(m K) of tunnelling, which was calculated again with the walls' scattering added to the modes' widths. The values by axis within one grain include tunnelling.", "Tunnelling isn't calculated again for the mean values without four-phonon scattering and with one isotope of each element, but is held at 0.23 W/(m K).", "By the fitted force constants, the lowest optical mode at Γ is 62 cm⁻¹, with 62% of its kinetic energy on Sn and 33% on Se (30% on Se1); and the lowest mode of the waves that double the cell, at q = (0, 1/2, 1/2), is 42 cm⁻¹, moving the atoms mostly along a, with 45% of its kinetic energy on Sn and 45% on Se (35% on Se1). A mode can be low because its atoms are heavy, so these shares needn't show which atom is held most loosely.", "At 600 K its phonons are strongly damped. Heat then also shifts their frequencies, which is left out, and can change the value by a third or more.", "A separate calculation of its harmonic spectrum, by frozen waves, found no imaginary mode at its own wavevectors."]}, "run_times": {"this_property": ["Drawing of randomly displaced supercells: 2 s on 4 vCPUs (AMD EPYC).", "r²SCAN single point, 104 runs: from 18 s (42 atoms, 24 k-points) to 3.5 min (70 atoms, 30 k-points) on 16 vCPUs, summing to 2.1 h.", "r²SCAN DFPT permittivity and Born charges with their ground state (14 atoms, 5×5×5 k-mesh, 7×7×7 k-mesh for the density and further k-points of its own for the field's response): 9.1 min on 16 vCPUs (Intel Xeon).", "phono3py and FourPhonon, phonon Boltzmann transport with three-phonon scattering and randomly sampled four-phonon processes, after a fit of force constants to given forces (14 atoms, 490 three-phonon q-points): 5.2 min on 16 vCPUs (AMD EPYC).", "Together these used 37 vCPU-hours."]}}